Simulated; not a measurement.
{"material": "amorphous SiO₂/largely crystalline HfO₂ with an oxide layer of 50% Mg and 50% Tm, at 3.6×10¹⁴ cations/cm²", "family": "thinner and thicker dipole layers between amorphous silica and largely crystalline hafnia", "design": {"dopant": "Mg", "codopant": "Tm", "share": 50, "cations": 4}, "added_cations_1e14_per_cm2": {"Mg": 1.81, "Tm": 1.81}, "method": "Learned potentials made this structure. NEP89 quenched the two films, and PET-MAD relaxed them, and then, with every mass set to 25 u, melted the middle of the stack at 5000 K, held it at 3200 K for 4.5 ps, cooled it to 1400 K in 9 ps and then to 100 K, and relaxed it. r²SCAN in our DFT code at 500 eV (PAW, Γ point, dipole correction) then relaxed it for up to 12 steps, towards 0.12 eV/Å. Atoms tagged 0 stayed where the potentials put them, and those tagged 2 moved as one body. The undoped stacks' and crystalline oxides' values were calculated beforehand in our DFT code, with the same PAW files. A threshold shift is the vacuum step of a blank, which is the same stack with a layer of HfO₂, less this stack's. The learned potential is poor for open 4f shells, so it melted Lu in place of Tm, and only the DFT relaxation tells the two apart. There Tm is trivalent, with its 4f electrons held in the core, so their levels are left out of the gap. The blank's layer has as many cations as this one. What HSE06 adds to the blank is taken from a blank with eight. No cell was tested for whether bonds still join the silica to the hafnia.", "check_against_measurements": "At this dose the method failed its check. With La, Al and Y, mean shifts from the blank were 0.165 V off, where predicting no shift gives 0.166, though the three came out in the measured order. From the stack with no layer, which wasn't the check's zero, they were 0.05 V off. The measured values were interpolated or scaled from other doses, and the other elements and quantities are unchecked at this one. Measured with Mg alone, in other stacks: −0.2 V (Ritzenthaler et al., ICICDT 2015) and −0.5 V (Sato et al., VLSI Symposium 2008), both at unknown doses. No measured shift was compared for Tm.", "limits": "There is no silicon channel, gate metal or fixed charge, and the layer was put at the interface by hand. The potentials have no explicit long-range electrostatics. PET-MAD's energies favour large dipoles more than r²SCAN's do, so it probably exaggerates differences between layers. The slab's free faces can set its gap. The melt's height is fixed by an assumed volume for each oxide, which the added thickness mostly repeats.", "note": "This is one small glass. Its step scatters from glass to glass by 0.6 to 1.2 V, depending on the layer, so only the mean of many is a prediction. A state's shares are as our DFT code divides it among the atoms, and another division would give other shares.", "caution": "Some of these results are doubtful; see the notes after them.", "zero_of_the_shifts": "The blank only adds HfO₂ to HfO₂, which should shift nothing, yet its vacuum step lies 0.21 ± 0.05 V from that of the stack with no layer, for an unknown cause. So the zero of these shifts is unsure by about that much, and those from the blank were mostly more negative than the measured ones.", "threshold_shift_of_all_cells_V": {"mean": -0.26, "standard_error": 0.084, "cells": 127, "mean_from_the_stack_with_no_layer": -0.047}, "r2SCAN": {"vacuum_step_hafnia_less_silica_eV": -1.464, "slab_gap_eV": 3.929, "highest_filled_state_shares": {"Si": 0.0, "O": 0.94, "Hf": 0.06, "Mg": 0.0, "Tm": 0.0}, "lowest_empty_state_shares": {"Si": 0.0, "O": 0.5, "Hf": 0.5, "Mg": 0.0, "Tm": 0.0}, "threshold_shift_V": -0.705, "largest_force_left_eV_per_angstrom": 0.069, "dopants": {"Mg": {"effective_coordination_number": 4.48, "oxygen_bond_angstrom": 2.055, "share_of_its_oxygens_on_Si": 0.2, "share_of_its_oxygens_on_Hf": 1.0}, "Tm": {"effective_coordination_number": 4.45, "oxygen_bond_angstrom": 2.142, "share_of_its_oxygens_on_Si": 0.5, "share_of_its_oxygens_on_Hf": 0.5}}, "Si_O_Si_bridges": 42, "oxygens_on_one_Si": 12, "O_O_bonds": 0}, "structure_from_the_learned_potentials": {"cell_angstrom": [10.5, 10.5, 28.0], "elements": "Si Si O O Si O Si O Si Si O O O O O O Si O O Si O O Si O O O O O Si O O O O Si O O Si Si O O Si O Si Si O O Si Si O O O O O O Si O O O O O O O Si O O Si O Si Si O O Si O O O O O O Hf O Hf O O O Hf O O O O O O O Hf O O Hf O O O Hf O Hf Hf Hf Hf O Hf O Hf Hf O Hf O O O O O Hf O O Hf Hf O O Hf Hf O O O O O O O O O Hf Hf O O O Hf O Hf Hf Mg O O Tm O O Tm Mg O", "tags": "010100001110000111011110010011111110011000011100010101100011100111101110222111122111211111221222111121221221211221212112212121111211122211211112111111111", "positions_angstrom": [[4.026, 0.804, 6.235], [8.891, 4.248, 10.774], [7.85, 9.579, 5.388], [8.105, 5.571, 11.157], [6.425, 9.243, 6.146], [7.815, 1.216, 8.602], [9.622, 6.257, 6.064], [5.628, 2.714, 8.882], [3.579, 8.662, 9.823], [2.678, 2.455, 10.918], [1.581, 6.117, 9.335], [0.784, 2.546, 5.544], [5.471, 4.987, 5.595], [0.204, 5.222, 5.363], [9.85, 6.064, 7.682], [4.478, 7.678, 8.797], [6.88, 2.014, 9.671], [8.335, 7.998, 11.962], [6.724, 6.075, 7.656], [5.797, 6.67, 8.954], [10.101, 4.467, 9.742], [3.491, 3.659, 10.21], [5.08, 6.078, 13.667], [9.876, 7.841, 5.717], [8.093, 5.905, 5.554], [4.659, 9.553, 10.645], [2.8, 4.302, 5.483], [1.184, 4.244, 7.556], [8.521, 2.671, 13.201], [6.294, 1.062, 10.852], [2.341, 9.611, 9.291], [1.907, 1.722, 9.666], [1.031, 3.813, 14.973], [4.657, 3.998, 9.178], [5.397, 5.307, 9.752], [3.598, 0.368, 7.768], [8.024, 10.09, 8.512], [1.344, 6.992, 10.706], [9.01, 1.256, 12.776], [4.524, 2.376, 6.078], [1.084, 0.961, 5.847], [5.212, 10.276, 5.762], [9.383, 9.387, 5.958], [7.259, 6.907, 11.464], [6.027, 5.406, 14.884], [3.754, 1.39, 11.499], [1.238, 4.073, 5.944], [2.177, 0.593, 8.557], [4.113, 4.438, 7.736], [6.744, 7.432, 10.016], [6.049, 7.687, 5.748], [2.77, 7.742, 10.883], [2.629, 0.649, 5.366], [8.529, 9.625, 9.98], [9.573, 1.96, 16.091], [6.734, 9.429, 7.748], [9.28, 9.691, 7.564], [1.032, 0.646, 7.434], [7.865, 3.117, 10.31], [1.862, 2.97, 12.186], [10.499, 7.836, 10.278], [10.432, 10.447, 5.265], [4.257, 4.004, 6.178], [1.99, 3.251, 18.238], [9.43, 3.756, 12.308], [9.44, 8.79, 11.045], [9.091, 6.18, 14.344], [0.467, 5.274, 8.576], [4.99, 0.357, 11.536], [6.994, 3.145, 13.16], [10.332, 9.566, 12.139], [6.55, 6.152, 6.061], [5.491, 9.842, 21.923], [7.957, 8.422, 20.58], [2.942, 9.965, 22.036], [6.286, 1.344, 16.063], [7.043, 4.069, 16.886], [0.323, 1.308, 20.12], [1.013, 4.572, 16.84], [10.464, 9.993, 22.079], [9.793, 1.419, 21.726], [2.117, 6.042, 18.084], [0.284, 8.234, 20.068], [7.959, 9.867, 14.478], [9.56, 4.756, 21.593], [4.214, 7.238, 14.425], [1.14, 6.346, 15.446], [7.416, 6.124, 18.563], [4.66, 2.484, 14.621], [0.15, 4.799, 19.904], [3.053, 6.623, 21.964], [7.981, 4.571, 20.409], [6.151, 1.755, 18.128], [0.557, 3.082, 21.873], [8.426, 6.448, 22.054], [6.713, 10.027, 20.353], [9.968, 3.113, 17.174], [5.49, 9.328, 16.094], [5.239, 5.15, 19.849], [3.044, 6.78, 15.927], [5.521, 1.366, 20.117], [4.595, 8.788, 17.83], [4.196, 8.305, 21.474], [1.886, 3.078, 20.347], [7.503, 9.809, 16.368], [2.709, 8.332, 20.06], [1.598, 10.028, 20.43], [1.048, 6.174, 12.033], [4.248, 1.119, 21.727], [2.837, 1.387, 17.794], [6.803, 10.208, 18.347], [9.618, 8.098, 21.631], [0.366, 6.508, 21.935], [5.349, 8.357, 19.731], [2.786, 4.87, 20.119], [9.808, 5.643, 17.243], [5.774, 1.809, 22.735], [3.855, 4.87, 18.229], [0.169, 1.08, 15.264], [8.644, 3.028, 22.435], [6.922, 6.397, 20.536], [8.444, 4.39, 18.33], [8.032, 0.938, 21.005], [0.013, 8.922, 15.364], [4.316, 5.006, 21.628], [9.75, 10.253, 13.874], [8.702, 0.864, 16.881], [2.911, 0.77, 15.839], [3.212, 4.716, 16.226], [3.472, 3.083, 21.797], [7.899, 7.852, 16.546], [2.882, 8.568, 16.805], [7.538, 2.687, 19.091], [5.545, 6.835, 21.91], [2.726, 1.214, 20.205], [1.68, 6.532, 20.366], [6.408, 3.398, 15.038], [4.386, 0.251, 18.134], [6.004, 4.361, 22.415], [4.5, 2.915, 17.994], [4.748, 0.474, 14.984], [8.671, 2.802, 14.899], [9.677, 7.145, 15.848], [6.833, 2.876, 21.495], [1.365, 9.914, 16.334], [4.73, 6.638, 17.367], [4.042, 4.954, 13.214], [2.896, 3.443, 13.967], [5.133, 0.014, 13.121], [1.566, 10.467, 18.244], [0.165, 5.148, 13.506], [6.622, 6.234, 16.699], [6.072, 6.678, 12.531]]}, "structure_after_r2SCAN": {"cell_angstrom": [10.5, 10.5, 28.0], "elements": "Si Si O O Si O Si O Si Si O O O O O O Si O O Si O O Si O O O O O Si O O O O Si O O Si Si O O Si O Si Si O O Si Si O O O O O O Si O O O O O O O Si O O Si O Si Si O O Si O O O O O O Hf O Hf O O O Hf O O O O O O O Hf O O Hf O O O Hf O Hf Hf Hf Hf O Hf O Hf Hf O Hf O O O O O Hf O O Hf Hf O O Hf Hf O O O O O O O O O Hf Hf O O O Hf O Hf Hf Mg O O Tm O O Tm Mg O", "tags": "010100001110000111011110010011111110011000011100010101100011100111101110222111122111211111221222111121221221211221212112212121111211122211211112111111111", "positions_angstrom": [[4.026, 0.804, 6.235], [8.941, 4.214, 10.703], [7.85, 9.579, 5.388], [8.212, 5.579, 10.977], [6.425, 9.243, 6.146], [7.815, 1.216, 8.602], [9.622, 6.257, 6.064], [5.628, 2.714, 8.882], [3.562, 8.696, 9.752], [2.693, 2.512, 10.938], [1.642, 6.083, 9.285], [0.784, 2.546, 5.544], [5.471, 4.987, 5.595], [0.204, 5.222, 5.363], [9.85, 6.064, 7.682], [4.505, 7.716, 8.769], [6.881, 2.021, 9.654], [8.464, 7.967, 11.89], [6.724, 6.075, 7.656], [5.81, 6.694, 8.943], [10.174, 4.386, 9.702], [3.515, 3.664, 10.191], [5.344, 5.848, 13.565], [9.876, 7.841, 5.717], [8.093, 5.905, 5.554], [4.546, 9.712, 10.546], [2.8, 4.302, 5.483], [1.184, 4.244, 7.556], [8.817, 2.501, 13.078], [6.274, 1.094, 10.839], [2.284, 9.574, 9.206], [1.976, 1.667, 9.737], [1.363, 3.594, 14.908], [4.682, 4.016, 9.167], [5.408, 5.331, 9.742], [3.598, 0.368, 7.768], [8.024, 10.09, 8.512], [1.384, 7.007, 10.611], [9.534, 1.194, 12.639], [4.524, 2.376, 6.078], [1.084, 0.961, 5.847], [5.212, 10.276, 5.762], [9.383, 9.387, 5.958], [7.388, 6.893, 11.369], [6.351, 5.204, 14.748], [3.768, 1.527, 11.729], [1.238, 4.073, 5.944], [2.177, 0.593, 8.557], [4.113, 4.438, 7.736], [6.772, 7.468, 9.984], [6.049, 7.687, 5.748], [2.799, 7.766, 10.828], [2.629, 0.649, 5.366], [8.566, 9.642, 9.972], [9.903, 1.828, 15.95], [6.734, 9.429, 7.748], [9.28, 9.691, 7.564], [1.032, 0.646, 7.434], [7.878, 3.114, 10.27], [1.858, 3.13, 12.162], [10.518, 7.773, 10.091], [10.432, 10.447, 5.265], [4.257, 4.004, 6.178], [2.345, 3.093, 18.064], [9.509, 3.726, 12.199], [9.537, 8.744, 10.927], [9.418, 5.905, 14.21], [0.467, 5.274, 8.576], [4.972, 0.411, 11.523], [7.241, 2.757, 13.058], [10.567, 9.43, 11.96], [6.55, 6.152, 6.061], [5.886, 9.7, 21.731], [8.351, 8.28, 20.388], [3.336, 9.823, 21.844], [6.649, 1.119, 15.888], [7.34, 3.765, 16.782], [0.719, 1.179, 19.931], [1.335, 4.411, 16.719], [10.859, 9.851, 21.887], [10.187, 1.276, 21.534], [2.486, 5.904, 17.908], [0.672, 8.082, 19.879], [8.301, 9.835, 14.3], [9.954, 4.614, 21.401], [4.455, 6.993, 14.297], [1.457, 6.146, 15.288], [7.755, 5.961, 18.352], [4.978, 2.289, 14.608], [0.554, 4.65, 19.721], [3.447, 6.481, 21.772], [8.375, 4.428, 20.217], [6.565, 1.634, 17.93], [0.951, 2.94, 21.681], [8.82, 6.306, 21.862], [7.107, 9.885, 20.161], [10.292, 2.969, 17.05], [5.866, 9.11, 15.92], [5.633, 4.992, 19.666], [3.316, 6.62, 15.822], [5.915, 1.224, 19.925], [4.946, 8.628, 17.651], [4.59, 8.163, 21.282], [2.28, 2.936, 20.155], [7.863, 9.665, 16.192], [3.103, 8.19, 19.868], [1.992, 9.886, 20.238], [1.087, 6.226, 11.95], [4.642, 0.976, 21.535], [3.202, 1.238, 17.644], [7.185, 10.067, 18.164], [10.012, 7.955, 21.439], [0.76, 6.366, 21.743], [5.727, 8.229, 19.542], [3.181, 4.728, 19.927], [10.133, 5.5, 17.093], [6.168, 1.667, 22.543], [4.242, 4.706, 18.045], [0.497, 0.916, 15.163], [9.038, 2.886, 22.243], [7.316, 6.255, 20.344], [8.777, 4.223, 18.158], [8.426, 0.796, 20.813], [0.348, 8.754, 15.183], [4.71, 4.864, 21.436], [10.105, 10.107, 13.725], [9.007, 0.764, 16.756], [3.177, 0.66, 15.684], [3.552, 4.549, 16.069], [3.866, 2.94, 21.606], [8.253, 7.703, 16.329], [3.232, 8.449, 16.628], [7.923, 2.525, 18.985], [5.939, 6.692, 21.719], [3.12, 1.072, 20.014], [2.074, 6.39, 20.174], [6.717, 3.187, 14.91], [4.791, 0.12, 17.844], [6.398, 4.219, 22.223], [4.859, 2.755, 17.852], [5.027, 0.278, 14.932], [9.015, 2.681, 14.76], [10.013, 6.944, 15.641], [7.228, 2.733, 21.303], [1.669, 9.774, 16.195], [5.08, 6.493, 17.21], [4.372, 4.669, 13.098], [3.212, 3.166, 13.901], [5.216, -0.111, 13.038], [1.956, 10.29, 18.102], [0.53, 4.877, 13.315], [6.965, 6.133, 16.494], [6.263, 6.565, 12.456]]}, "notes_on_the_results": {"known_limit": "Where our DFT code holds a lanthanide's 4f shell in the core, it uses pslibrary's PAW files with an added f projector. That projector was set by agreement with VASP, so a repeat in VASP isn't wholly independent. "}, "run_times": ["melt and quench of 2 cells with the learned potential PET-MAD, 64 runs (153 atoms): 1,889 to 3,567 s each on 4 vCPUs (AMD EPYC, Intel Xeon).", "r²SCAN relaxation in our DFT code, 128 runs (153 atoms): 100 to 646 s each on 16 vCPUs (AMD EPYC, Intel Xeon).", "HSE06 single point in our DFT code, 4 runs (153 atoms): 414 to 759 s each on 16 vCPUs (AMD EPYC)."]}